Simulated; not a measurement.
{"formula": "Rb3OI", "space_group": "P6_3/mmc", "property": "orbital make-up of the electronic states", "method": {"name": "r²SCAN+rVV10, with Löwdin's projections of the states", "program": "our DFT code", "known_error": "In our tests on 61 crystals, our DFT code and VASP agreed within 0.05 eV on a centre and 1 point on a share nine times in ten, but another choice of orbitals often changes a share by 10 to 60% of itself, and typically moves a centre by 0.1 eV, or by 0.3 for an early metal's d and 0.7 for a metal's p."}, "notes": ["Our DFT code projects the states on free atoms' orbitals, made orthogonal by Löwdin's method, and our own script averages over energy, so counts and shares are approximate.", "A shell's centre is the mean energy of the middle 80% of its filled states, over all its element's atoms, and its marks are the means around their 10% and 90% points. Its count includes its share of the bonds, so a formally empty shell has one too.", "What a shell has below the lowest energy that is counted, as in the 2s bands of N, O and F, is left out, so its count can be short.", "Energies are from the valence-band top, and states are counted down to −12 eV, or −17 for Rb 4p. A shell may have gaps between its marks, so its centre is a mean and needn't be a level. Weight in a distant band can pull a mark far out, and the centre too.", "The shares of the highest filled and the lowest empty state are means over any states that are degenerate with them. Those within 0.3 eV can differ, since a flatter band nearby can outweigh that state.", "These states are calculated without spin–orbit coupling, which would split I 5p and Rb 4p."], "caution": "Some of these results are doubtful; see the notes after them.", "structure": {"cell": {"a": 7.791, "c": 19.531}, "sites": [["Rb", "6h", 0.4833, 0.9666, 0.25], ["Rb", "12k", 0.166, 0.332, 0.0812], ["O", "2a", 0, 0, 0], ["O", "4f", "1/3", "2/3", 0.1599], ["I", "2b", 0, 0, 0.25], ["I", "4f", "1/3", "2/3", 0.5854]], "relaxed_in": "r²SCAN+rVV10", "starting_structure": "a calculated one from the Materials Project"}, "values": {"filled_shells": {"Rb 4p": {"electrons_per_atom": 6.0, "centre_eV": -11.64, "lower_mark_eV": -12.0, "upper_mark_eV": -11.1}, "O 2p": {"electrons_per_atom": 5.4, "centre_eV": -0.51, "lower_mark_eV": -0.9, "upper_mark_eV": -0.1}, "I 5p": {"electrons_per_atom": 5.7, "centre_eV": -3.91, "lower_mark_eV": -4.1, "upper_mark_eV": -3.8}}, "shares_within_0.3_eV_of_the_valence_band_top_percent": {"O 2p": 91, "the rest": 9}, "shares_within_0.3_eV_of_the_conduction_band_bottom_percent": {"O 2p": 3, "I 5p": 1, "the rest": 96}, "shares_of_the_highest_filled_state_percent": {"O 2p": 94, "the rest": 6}, "shares_of_the_lowest_empty_state_percent": {"the rest": 100}}, "ground_state": {"method": "r²SCAN+rVV10", "program": "our DFT code", "energy_above_hull_meV_per_atom": 0, "magnetic_order": "none"}, "notes_on_the_results": {"notes": ["The highest energy at which Rb 4p holds most of the states is −11.04 eV, and the next band begins 6.80 eV above that.", "The rest of the states lies in shells that aren't named, such as most elements' outer s, or in no orbital, as between the atoms. At the conduction-band bottom it is so large that the named shells are a poor description. Most metals' empty p shells aren't projected on, so their neighbours' counts and shares take in part of that weight.", "The remaining notes are on the crystal's structure and ground state.", "At its size, the gap in r²SCAN+rVV10 is typically 20 to 40% too narrow, by our tests, and can be under half the real one."]}, "run_times": {"this_property": ["Our DFT code, r²SCAN+rVV10 single point with density of states (30 atoms, 48 k-points, 243-point k-mesh for the density of states): 63 s on 16 vCPUs (AMD EPYC)."]}}